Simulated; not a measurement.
{"formula": "Rh5CuZn6", "space_group": "Immm", "property": "relaxed structure and formation energy", "method": {"name": "r²SCAN", "program": "dft", "known_error": "On alloys and other crystals with few anions or none in our tests, it missed measured formation enthalpies by 0.05 eV per atom and volumes by 1.5% on average. Its competing phases and elements may have used any of our builds. Put on one zero, their energies agreed within 0.13 meV per atom in nine of ten, but about one magnetic run in fifty ended in another state."}, "notes": ["A learned potential took the relaxation's first steps, and DFT finished it. No distortion of lower symmetry was looked for, except any that an order of spins or orbitals brings, so the crystal may be unstable against one.", "The hull is built from a list of measured and predicted phases of these elements, in the same method. Most of those were relaxed by a learned potential and then loosely by DFT, which in a few left the potential's cell as it was.", "In our tests the cohesive energies of 22 transition metals missed by 0.4 eV per atom on average, and a compound carries its elements' errors in proportion.", "The states at the Fermi level are averaged over about 0.1 eV.", "A label such as Rh1 counts that element's sites, in the structure's order.", "The formation energy is relative to fcc Rh, fcc Cu and hcp Zn.", "Our list of phases has no other structure of this formula, so none was compared."], "values": {"formation_energy_eV_per_atom": -0.425, "energy_above_hull_meV_per_atom": 0, "cohesive_energy_eV_per_atom": 3.75, "band_gap_eV": 0.0, "states_at_fermi_level_per_eV_per_atom": 0.39, "unenhanced_sommerfeld_coefficient_mJ_per_K2_per_mol_of_atoms": 0.91, "density_g_per_cm3": 10.19, "volume_Å3_per_atom": 13.18, "magnetic_order": "none", "dimensions_of_bonding": 3, "is_polar": false, "nearest_neighbours_Å": {"Rh–Zn": 2.53, "Cu–Zn": 2.59}, "neighbours": {"Rh1": "8 Zn (4 at 2.56 and 4 at 2.58 Å), 4 Rh at 2.97 Å and 2 Cu at 3.01 Å", "Rh2": "8 Zn (2 at 2.53, 4 at 2.58 and 2 at 2.63 Å), 2 Cu at 2.91 Å and 4 Rh at 3.01 Å", "Rh3": "8 Zn at 2.57 Å and 6 Rh (2 at 2.97 and 4 at 3.01 Å)", "Cu": "8 Zn at 2.59 Å and 6 Rh (4 at 2.91 and 2 at 3.01 Å)", "Zn1": "6 Rh (2 at 2.53, 2 at 2.56 and 2 at 2.57 Å), 2 Cu at 2.59 Å and 6 Zn (1 at 2.96, 4 at 2.97 and 1 at 3.05 Å)", "Zn2": "7 Rh (3 at 2.57, 3 at 2.58 and 1 at 2.63 Å), 1 Cu at 2.59 Å and 6 Zn at 2.95 to 3.03 Å"}, "lowest_mixture_of_other_formulas": [{"formula": "Rh3CuZn4", "space_group": "I4/mmm", "share_of_atoms": 0.667, "formation_energy_eV_per_atom": -0.413, "structure_is_from": "Alexandria"}, {"formula": "RhZn", "space_group": "Pm-3m", "share_of_atoms": 0.333, "formation_energy_eV_per_atom": -0.436, "structure_is_from": "the Materials Project"}], "energy_above_that_mixture_meV_per_atom": -4}, "structure": {"cell": {"a": 4.183, "b": 6.014, "c": 12.57}, "sites": [["Rh", "2a", 0, 0, 0], ["Rh", "4i", 0, 0, 0.3392], ["Rh", "4j", 0.5, 0, 0.1673], ["Cu", "2d", 0.5, 0, 0.5], ["Zn", "4h", 0, 0.2539, 0.5], ["Zn", "8l", 0, 0.2484, 0.1674]], "relaxed_in": "r²SCAN", "before_relaxation": {"source": "a calculated one from the Alexandria database", "space_group": "Immm", "cell": {"a": 4.235, "b": 6.115, "c": 12.751}, "sites": [["Rh", "2a", 0, 0, 0], ["Rh", "4i", 0, 0, 0.3395], ["Rh", "4j", 0.5, 0, 0.1671], ["Cu", "2d", 0.5, 0, 0.5], ["Zn", "4h", 0, 0.254, 0.5], ["Zn", "8l", 0, 0.2483, 0.1677]]}}, "notes_on_the_results": {"notes": ["The relaxed crystal is itself among the listed phases, one from Alexandria.", "No lower state came from starting with parallel spins."]}, "run_times": {"relaxation_and_ground_state": ["The learned potential PET-MAD, first guess at the structure, which DFT may not use (12 atoms): 17 s on 4 vCPUs (AMD EPYC).", "r²SCAN single point, 5 runs (12 atoms): from 12 s (192 k-points, light settings) to 31 s (540 k-points) on 4 vCPUs (AMD EPYC), summing to 1.8 min.", "r²SCAN relaxation (12 atoms, 243 k-points, 4 steps): 9 s on 16 vCPUs (AMD EPYC).", "r²SCAN single point with band energies (12 atoms, 320 k-points, bands at 233 k-points): 19 s on 16 vCPUs (AMD EPYC).", "Together these used 16 vCPU-minutes."]}}